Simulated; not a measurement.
{"formula": "SrCl2", "space_group": "Fm-3m", "property": "the elastic constants, and the bulk, shear and Young's moduli", "method": {"name": "small strains, starting from the crystal as relaxed in revTPSS", "program": "VASP 6.6.1", "run_in": "revTPSS", "as_run": ["VASP strained the relaxed crystal, in revTPSS."], "in_general": "The cell is strained slightly along each independent direction, its atoms are relaxed, and the elastic constants are read from the stresses, in the ground state's own method and magnetic order. The moduli are Hill's means for a dense polycrystal at 0 K. They say how a perfect crystal gives at first, and nothing of when it yields or breaks. Our DFT code, VASP or ABINIT gives the forces and stresses, and our own scripts fit the constants to them. Outside our DFT code they also relax the atoms, and they correct VASP's stress for its cutoff."}, "notes": ["VASP strained the relaxed crystal, in revTPSS."], "values": {"bulk_modulus_in_GPa": 35, "shear_modulus_in_GPa": 15, "Young's_modulus_in_GPa": 39}, "structure": {"cell": {"a": 7.006}, "sites": [["Sr", "4a", 0, 0, 0], ["Cl", "8c", 0.25, 0.25, 0.25]], "relaxed_in": "revTPSS", "starting_structure": "a measured one from the Crystallography Open Database"}, "notes_on_the_results": {"notes": ["Elastic constants in GPa (atoms relaxed under strains of about 1%): C₁₁ = 69.4, C₁₂ = 18.1, C₄₄ = 10.0.", "A polycrystal, by Hill's mean: bulk modulus 35.2 GPa, shear modulus 14.7 GPa, Young's modulus 38.8 GPa, Poisson's ratio 0.32."]}, "run_times": {"this_calculation": ["The learned potential PET-OMat, finite-difference Hessian to precondition DFT's relaxation, 2 runs (3 atoms): 8 to 9 s each on 4 vCPUs (Intel Xeon).", "VASP, revTPSS relaxation in a fixed cell for the elastic constants, 2 runs (3 atoms, 6×6×6 k-mesh, 2 steps): 69 to 76 s each on 4 vCPUs (Intel Xeon).", "Together these used 11 vCPU-minutes."]}}